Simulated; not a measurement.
{"formula": "Rb2PaPuO6", "space_group": "P4/mmm", "property": "relaxed structure and formation energy", "method": {"name": "r²SCAN+U (U = 1 eV on Pu)", "program": "dft", "known_error": "On 18 oxides and halides of Np and Pu in our tests, each left out of the fit of its elements' energies, it missed measured formation enthalpies by 0.04 eV per atom on average, but, partly against estimated enthalpies, it put some halides 0.05 to 0.27 too low."}, "notes": ["A learned potential took the relaxation's first steps, and DFT finished it. No distortion of lower symmetry was looked for, except any that an order of spins or orbitals brings, so the crystal may be unstable against one.", "The values with spin–orbit coupling rest on a further run, with no atom moved and the spins started along c. All the others leave it out.", "The hull is built from a list of measured and predicted phases of these elements, in the same method. Most of those were relaxed by a learned potential and then loosely by DFT, which in a few left the potential's cell as it was.", "The energies of the metals with a U, and of O₂, F₂ and Cl₂, each have a shift that is fitted to measured formation enthalpies.", "The density takes Pu's mass number as 244.", "A label such as O1 counts that element's sites, in the structure's order.", "The formation energy is relative to bcc Rb, tetragonal Pa, Pu's fitted energy and O₂'s fitted energy.", "Our list of phases has no other structure of this formula, so none was compared.", "Few compounds of Pa have been made, so a missing competing phase is likelier than usual.", "The moments on plutonium are the spins alone, without the orbital moment, which opposes the spin and is usually as large or larger. The real moments on plutonium, and their order, may be quite different, or they may vanish.", "Protactinium and plutonium have no stable isotopes, so this crystal is radioactive.", "Its gap is called direct or indirect in the zone of the magnetic cell, which is twice as large as the crystal's primitive cell and folds its bands.", "The formation energy isn't corrected for spin–orbit coupling.", "In our tests on NpO₂ and PuO₂, the gap in r²SCAN+U was 0.9 to 1.4 eV too narrow (against the measured gaps in McCleskey et al., J. Appl. Phys. 113, 013515, 2013).", "With spin–orbit coupling a gap in r²SCAN+U is usually too narrow, so it needn't be nearer the real one than the gap without.", "r²SCAN+U can choose the wrong magnetic order, or give one to a crystal that really has none."], "caution": "Some of these results are doubtful; see the notes after them.", "values": {"formation_energy_eV_per_atom": -3.097, "energy_above_hull_meV_per_atom": 22, "band_gap_eV": 1.85, "gap_is_direct": true, "least_direct_gap_eV": 1.85, "density_g_per_cm3": 7.54, "volume_Å3_per_atom": 16.35, "magnetic_order": "antiferromagnetic", "kind_of_order_is_decided_in_this_method": true, "net_moment_μB_per_formula_unit": 0.0, "band_gap_with_spin_orbit_eV": 1.33, "dimensions_of_bonding": 3, "is_polar": false, "nearest_neighbours_Å": {"Pu–O": 2.14, "Pa–O": 2.17, "Rb–O": 3.03}, "neighbours": {"Rb": "12 O (4 at 3.03, 4 at 3.07 and 4 at 3.11 Å) [RbO₁₂ cuboctahedron]", "Pa": "6 O (4 at 2.17 and 2 at 2.20 Å) [PaO₆ octahedron]", "Pu": "6 O (2 at 2.14 and 4 at 2.17 Å) [PuO₆ octahedron]", "O1": "2 Pu at 2.17 Å (180° apart) and 4 Rb at 3.03 Å", "O2": "2 Pa at 2.17 Å (180° apart) and 4 Rb at 3.11 Å", "O3": "1 Pu at 2.14 Å, 1 Pa at 2.20 Å and 4 Rb at 3.07 Å"}, "shortest_distances_of_other_pairs_Å": {"Rb–Pu": 3.73, "Rb–Pa": 3.79}, "lowest_mixture_of_other_formulas": [{"formula": "RbPaO3", "space_group": "Pm-3m", "share_of_atoms": 0.5, "formation_energy_eV_per_atom": -3.445, "structure_is_from": "the Materials Project"}, {"formula": "Rb2PuO4", "space_group": "I4/mmm", "share_of_atoms": 0.35, "formation_energy_eV_per_atom": -2.441, "structure_is_from": "the Materials Project"}, {"formula": "PuO2", "space_group": "Fm-3m", "share_of_atoms": 0.15, "formation_energy_eV_per_atom": -3.613, "structure_is_from": "the Materials Project"}], "energy_above_that_mixture_meV_per_atom": 22}, "structure": {"cell": {"a": 4.342, "c": 8.67}, "sites": [["Rb", "2g", 0, 0, 0.2562], ["Pa", "1c", 0.5, 0.5, 0], ["Pu", "1d", 0.5, 0.5, 0.5], ["O", "2e", 0, 0.5, 0.5], ["O", "2f", 0, 0.5, 0], ["O", "2h", 0.5, 0.5, 0.2533]], "relaxed_in": "r²SCAN+U (U = 1 eV on Pu)", "before_relaxation": {"source": "a calculated one from the Alexandria database", "space_group": "P4/mmm", "cell": {"a": 4.364, "c": 8.738}, "sites": [["Rb", "2g", 0, 0, 0.2564], ["Pa", "1c", 0.5, 0.5, 0], ["Pu", "1d", 0.5, 0.5, 0.5], ["O", "2e", 0, 0.5, 0.5], ["O", "2f", 0, 0.5, 0], ["O", "2h", 0.5, 0.5, 0.2534]]}}, "notes_on_the_results": {"notes": ["Through its 6 O, Pa shares corners with 4 Pa (Pa–O–Pa 180°) and 2 Pu. Through its 6 O, Pu shares corners with 2 Pa and 4 Pu (Pu–O–Pu 180°). That count leaves out Rb.", "Occupations of the f shells' natural orbitals, out of 1 for each spin, with U = 1 eV on Pu: Pu, majority 0.98 × 3, 0.33, 0.30 × 2, 0.00 and minority 0.22, 0.18 × 2, 0.08, 0.07 × 2, 0.00. These 5f orbitals are found without spin–orbit coupling, which would mix them, so the real states are combinations of them.", "The electrons with a U may settle in several states, and this is the lowest that a search found in this cell."]}, "run_times": {"relaxation_and_ground_state": ["The learned potential PET-OMat, first guess at the structure, which DFT may not use (10 atoms): 9 s on 4 vCPUs (AMD EPYC).", "r²SCAN+U single point, 14 runs: from 17 s (10 atoms, 64 k-points, light settings) to 67 s (10 atoms, 216 k-points, spin-polarised) on 4 vCPUs (Intel Xeon), summing to 9.1 min.", "r²SCAN+U single point (20 atoms, 147 k-points, spin-polarised): 45 s on 16 vCPUs (Intel Xeon).", "r²SCAN+U search for the lowest filling of the orbitals, 2 runs (spin-polarised, light settings): 18 s (20 atoms, 9 k-points) and 81 s (10 atoms, 18 k-points) on 4 vCPUs (Intel Xeon).", "r²SCAN+U relaxation (10 atoms, 64 k-points, spin-polarised, 5 steps): 61 s on 4 vCPUs (Intel Xeon).", "r²SCAN+U single point with band energies, 2 runs (20 atoms, 147 k-points, spin-polarised): 38 s (bands at 17 k-points) and 40 s (bands at 41 k-points) on 16 vCPUs (Intel Xeon).", "r²SCAN+U single point with band energies (20 atoms, 32 k-points, bands at 9 k-points, spin-polarised): 63 s on 4 vCPUs (Intel Xeon).", "r²SCAN+U+SOC single point with band energies, 2 runs (20 atoms, 32 k-points): 2.3 min (bands at 9 k-points) and 6.0 min (with a search for the band edges over many further k-points) on 16 vCPUs (Intel Xeon).", "Together these used 3.6 vCPU-hours."]}}